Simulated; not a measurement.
{"formula": "MgZrP", "space_group": "P4/nmm", "property": "electric field gradients and quadrupole couplings", "method": {"name": "r²SCAN", "program": "dft", "known_error": "In our tests on 74 crystals, 83 quadrupole couplings of various elements lay typically 10% from the measured ones, and within 25% four times in five, though small ones can be far off."}, "notes": ["The gradients are for atoms at rest. Vzz is the tensor's principal value of largest size. A coupling is the size of eQVzz/h, for the isotope's tabulated quadrupole moment Q (Stone, IAEA, INDC(NDS)-0833, 2021)."], "caution": "Some of these results are doubtful; see the notes after them.", "structure": {"origin_choice": 2, "cell": {"a": 4.084, "c": 6.869}, "sites": [["Mg", "2c", 0.25, 0.25, 0.3514], ["Zr", "2a", 0.75, 0.25, 0], ["P", "2c", 0.25, 0.25, 0.7248]], "relaxed_in": "r²SCAN", "starting_structure": "a guess, made by putting other elements into a known structure and scaling its cell"}, "values": {"sites": {"Mg": {"Vzz_1e21_V_per_m2": -2.82, "asymmetry": 0.0, "Vzz_axis": "along c (towards a neighbouring P)", "isotope": "25Mg", "quadrupole_coupling_size_MHz": 13.6, "highest_NQR_line_MHz": 4.07}, "Zr": {"Vzz_1e21_V_per_m2": 0.53, "asymmetry": 0.0, "isotope": "91Zr", "quadrupole_coupling_size_MHz": 2.25, "highest_NQR_line_MHz": 0.676}, "P": {"Vzz_1e21_V_per_m2": -2.58, "asymmetry": 0.0}}}, "ground_state": {"method": "r²SCAN", "program": "dft", "energy_above_hull_meV_per_atom": 219, "magnetic_order": "none"}, "notes_on_the_results": {"notes": ["At Zr and P, a coarser mesh of k-points may change the gradient by up to a quarter, or by 0.04 × 10²¹ V/m² where it is small."]}, "run_times": {"this_property": ["r²SCAN single point with electric field gradients (6 atoms, 3,468 k-points): 8 s on 16 vCPUs (AMD EPYC).", "r²SCAN single point with electric field gradients (6 atoms, 1,620 k-points): 12 s on 4 vCPUs (AMD EPYC).", "Together these used 2.9 vCPU-minutes."]}}